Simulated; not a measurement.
{"formula": "V8Zn", "space_group": "I4/mmm", "property": "surface energy and work function", "of": {"face": "(1 0 1)", "termination": "3 V, with V2Zn at 0.96 Å beneath it as cut"}, "method": {"name": "r²SCAN on a slab", "program": "dft", "known_error": "In our r²SCAN tests on four faces of Fe and Ni, work functions were 0.25 to 1.0 eV too low, and Fe's mean surface energy matched measurement; other magnets' are untested."}, "notes": ["The slab was started in the crystal's magnetic order, and no other was tried at the face.", "The surface stress is rough: in our test on one face of a metal, it went from 0.8 to 1.9 N/m with the mesh and the thickness.", "The moments are sizes, for each element's outermost atoms, however deep those lie. Each is within a sphere whose radius is about 0.4 of its atom's shortest bond, so a change in that bond at the face changes the value by that alone.", "The cut breaks 59.8 V–V (2.53 to 3.08 Å), 9.6 V–Zn (2.62 Å) and 2.4 Zn–Zn (3.08 Å) bonds per nm², for the two new faces together.", "The slab is bare and stoichiometric. A learned potential (PET-OMat) chose its cut and starting positions, from which r²SCAN relaxed it. A reconstruction may have been missed, and no other thickness was tried."], "caution": "Some of these results are doubtful; see the notes after them.", "structure": {"cell": {"a": 8.881, "c": 3.077}, "sites": [["V", "8h", 0.33, 0.33, 0], ["V", "8i", 0.3345, 0, 0], ["Zn", "2a", 0, 0, 0]], "relaxed_in": "r²SCAN", "starting_structure": "a calculated one from the Alexandria database", "slab": {"atoms": 36, "thickness_A": 11.6, "surface_cell": {"a": 6.47, "b": 6.47, "gamma": 86.3}}}, "values": {"surface_energy_J_per_m2": 2.42, "work_function_eV": 3.58, "tensile_surface_stress_averaged_over_directions_N_per_m": 1.1, "outer_atoms_move_out_from_slab_middle_A": {"V": -0.12}, "moment_within_spheres_of_topmost_atoms_μB": {"V": {"least": 1.77, "greatest": 2.08}}, "their_moment_within_spheres_in_the_crystal_μB": {"V": {"least": 0, "greatest": 0.82}}}, "ground_state": {"method": "r²SCAN", "program": "dft", "energy_above_hull_meV_per_atom": 13, "magnetic_order": "antiferromagnetic"}, "notes_on_the_results": {"notes": ["Those differ slightly, which adds to the error of any difference between the runs, and can by itself fail a check.", "The remaining notes are on the crystal's structure and ground state.", "DFT often gives a metal weak moments that the real one lacks, so this one's may not be real.", "In its magnetic order, a distortion strains the crystal by up to 0.6%, which is averaged out in the structure that is given."]}, "run_times": {"this_property": ["The learned potential PET-OMat, first guess at the structure, which DFT may not use (18 atoms): 6 s on 4 vCPUs (AMD EPYC).", "The learned potential PET-OMat, screening and relaxations of candidate slabs, 4 runs: from 49 s (at most 96 atoms, 1 face) to 2.4 min (at most 96 atoms, 9 faces) on 16 vCPUs (AMD EPYC), summing to 5.7 min.", "r²SCAN relaxation in a fixed cell, 2 runs (36 atoms, 36 k-points, spin-polarised, cell with vacuum): 6.3 min (7 steps) and 7.6 min (6 steps) on 16 vCPUs (Intel Xeon).", "r²SCAN single point, 6 runs (spin-polarised): from 2.7 min (18 atoms, 891 k-points) to 14 min (54 atoms, 63 k-points, cell with vacuum) on 16 vCPUs, summing to 33 min.", "r²SCAN relaxation in a fixed cell (54 atoms, 30 k-points, spin-polarised, cell with vacuum, 6 steps): 2.4 h on 16 vCPUs (Intel Xeon).", "r²SCAN relaxation in a fixed cell, unfinished (72 atoms, 20 k-points, spin-polarised, cell with vacuum): 5.0 h on 16 vCPUs (Intel Xeon).", "Together these used 133 vCPU-hours.", "These runs were for 4 cuts of its faces together."]}}